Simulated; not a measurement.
{"formula": "SrAlO(BO3)", "space_group": "Pccn", "property": "band gap", "method": {"name": "HSE06, without phonons or spin–orbit coupling, but for the values that name the coupling", "program": "dft"}, "notes": ["Coordinates of k are in the reciprocal axes of the conventional cell."], "caution": "The crystal's structure or ground state is in some doubt; see the notes after the results.", "structure": {"cell": {"a": 8.894, "b": 14.256, "c": 5.799}, "sites": [["Sr", "8e", 0.081, 0.1508, 0.2102], ["Al", "8e", 0.2091, 0.5712, 0.6282], ["B", "8e", 0.0977, 0.0873, 0.7136], ["O", "8e", 0.0262, 0.5384, 0.7188], ["O", "8e", 0.1164, 0.1801, 0.7629], ["O", "8e", 0.1965, 0.6244, 0.3571], ["O", "8e", 0.2093, 0.0429, 0.5856]], "relaxed_in": "r²SCAN", "starting_structure": "a calculated one from the Materials Project"}, "values": {"band_gap_eV": 6.04, "gap_type": "indirect, but nearly direct", "valence_top_at": "zone-boundary point k = (0.5, 0.5, 0)", "conduction_bottom_at": "Γ", "least_direct_gap_eV": 6.06, "least_direct_gap_at": "Γ", "band_gap_with_spin_orbit_eV": 6.04}, "ground_state": {"method": "r²SCAN", "program": "dft", "energy_above_hull_meV_per_atom": 70, "band_gap_eV": 4.96, "magnetic_order": "none"}, "notes_on_the_results": {"notes": ["Spin–orbit coupling doesn't change the gap in r²SCAN on this structure, and so is taken not to change HSE06's.", "The remaining notes are on the crystal's structure and ground state.", "The crystal's relaxation moved far from the starting structure.", "Another structure of this formula, one from OQMD in space group Pccn too but with its atoms arranged differently, lies 69 meV per atom below the crystal."], "on_the_method": {"known_error": "In our tests on 19 crystals other than halides to which it gave over 6 eV, HSE06 missed the measured gap, mostly an edge of absorption, by 0.65 eV on average, and was usually too narrow."}}, "run_times": {"this_property": ["HSE06 single point with band energies (56 atoms, 8 k-points, bands at 4 k-points): 33 s on 32 vCPUs (AMD EPYC).", "r²SCAN+SOC single point with band energies (56 atoms, 12 k-points, with a search for the band edges over many further k-points): 45 s on 16 vCPUs (AMD EPYC).", "Together these used 30 vCPU-minutes.", "Of these, the runs added for a study of the band edges with spin–orbit coupling (methods run: r²SCAN+SOC) used 12 vCPU-minutes.", "A calculation may also rest on runs that weren't added for it."]}}